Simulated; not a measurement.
{"material": "amorphous Si₉₅Al₅ oxynitride with 44% N", "nominal_atomic_percent": {"Al": 1.91, "N": 27.2, "O": 34.62, "Si": 36.28}, "how_its_cells_were_made": "The learned potential PET-MAD-S 1.6 cooled 6 melts of about 100 atoms (starting temperature 3900 to 4300 K) at 86 to 95 K/ps, with its pressure corrected to DFT's, to 45% of their starting temperature, and then to 300 K in a few ps. VASP, in r²SCAN+rVV10 without spin, then relaxed each glass's atoms and volume at 0 K. Springs kept the hot anions from pairing. So fast a quench leaves more disorder than a real glass has, and the composition may really crystallise or unmix.", "cell": "Number 6 of 6. One cell's values scatter about the glass's.", "atoms_in_the_cell": {"Al": 2, "N": 28, "O": 35, "Si": 37}, "structure": {"method": "A learned potential's quench, last relaxed in r²SCAN+rVV10 by our DFT code.", "cubic_cell_side_angstrom": 11.138, "positions_angstrom": {"Al": [[4.83, 7.4, 2.06], [7.02, 1.1, 2.1]], "N": [[4.87, 6.95, 5.08], [7.23, 10.46, 1.68], [3.58, 8.33, 3.03], [10.43, 10.8, 1.75], [1.51, 6.78, 10.76], [6.37, 1.86, 7.07], [9.28, 3.51, 10.6], [9.84, 5.7, 5.78], [3.98, 11.02, 10.81], [6.65, 3.28, 2.7], [7.56, 5.87, 4.19], [8.34, 9.86, 4.36], [6.16, 8.4, 3.55], [3.07, 5.94, 6.94], [5.51, 4.62, 7.72], [0.55, 7.6, 7.18], [3.64, 5.48, 9.71], [2.54, 2.6, 5.56], [7.95, 3.65, 6.32], [2.16, 7.1, 4.94], [4.79, 10.48, 8.06], [2.04, 4.12, 0.55], [9.52, 8.59, 6.88], [8.44, 4.99, 1.6], [6.91, 1.07, 4.01], [8.3, 7.82, 2.1], [4.38, 2.44, 3.25], [9.61, 6.62, 10.75]], "O": [[3.43, 4.76, 4.2], [11.12, 10.59, 7.79], [9.09, 3.74, 3.89], [8.18, 0.73, 10.68], [11.05, 2.37, 1.71], [6.25, 9.82, 10.28], [10.98, 8.62, 9.43], [10.94, 5.14, 1.14], [1.2, 1.76, 7.85], [1.74, 6.4, 2.34], [3.85, 8.43, 9.71], [3.82, 2.68, 10.34], [5.82, 1.31, 9.53], [4.67, 4.29, 0.93], [7.22, 7.89, 5.98], [4.49, 9.74, 5.41], [3.94, 7.02, 0.68], [1.64, 11.04, 9.73], [3.83, 1.84, 7.82], [2.59, 0.0, 6.51], [8.64, 1.98, 1.88], [2.91, 8.66, 7.2], [10.62, 1.2, 9.86], [10.78, 8.36, 0.84], [0.83, 8.78, 3.1], [9.76, 1.06, 3.89], [5.61, 1.76, 0.96], [6.09, 6.26, 1.98], [8.74, 1.96, 8.43], [1.89, 3.1, 2.98], [8.6, 9.17, 10.84], [2.15, 1.38, 0.87], [5.58, 3.55, 5.22], [1.78, 9.87, 0.93], [8.65, 0.74, 6.17]], "Si": [[9.18, 1.99, 9.99], [4.6, 8.55, 4.34], [8.31, 3.55, 2.48], [6.23, 3.57, 6.7], [0.54, 0.65, 8.8], [5.91, 2.46, 4.09], [9.11, 7.96, 0.62], [10.9, 9.02, 7.87], [4.72, 9.86, 9.71], [7.52, 9.23, 2.84], [3.54, 4.17, 10.88], [10.14, 1.16, 2.29], [8.63, 4.73, 5.13], [3.02, 3.14, 4.13], [4.1, 5.26, 8.09], [6.5, 7.05, 4.75], [10.27, 7.03, 6.48], [5.22, 1.08, 8.03], [2.31, 11.12, 0.05], [3.48, 5.96, 5.22], [1.47, 2.73, 1.49], [0.39, 9.62, 1.76], [2.12, 7.37, 6.62], [7.58, 10.4, 11.1], [1.31, 5.61, 0.99], [8.35, 8.98, 5.77], [2.02, 7.68, 3.32], [8.07, 2.04, 7.01], [3.23, 7.07, 10.42], [8.41, 0.5, 4.58], [3.69, 10.02, 6.81], [4.75, 1.4, 10.71], [9.54, 4.93, 0.25], [2.51, 1.63, 6.84], [11.14, 7.46, 10.53], [5.17, 3.15, 1.91], [7.62, 6.2, 2.45]]}}, "density": {"method": "The volume that VASP's r²SCAN+rVV10 gave after the learned potential's quench.", "known_error": "It was 4% from the measured density (root mean square) in 45 oxide glasses and dense films.", "g_per_cm3": 2.46}, "thermal_conductivity": {"method": "Calculated by the harmonic theory of Allen and Feldman, in r²SCAN+rVV10 without spin, by our plane-wave PAW DFT code. That relaxed the cell's atoms again at its volume, to 0.003 eV/Å, and found its force constants by perturbation theory, at 500 eV and Γ. They were interpolated to 4×4×4 wavevectors, with the long-ranged forces of the Born charges. A mode's diffusivity sums its couplings to the others by the heat flux, and we gave that sum's delta function a Gaussian's standard deviation of 1.6 meV, which is four spacings of the lower half of the modes. The modes have Bose–Einstein statistics, and the structure is frozen at every temperature. Anharmonicity, the long free paths of sound waves, any electrons' heat and a film's interfaces are left out.", "known_error": "It usually reads low, and it failed its check on films. For about 55 bulk oxide glasses at room temperature, it gave a median 0.8 of the measured value, and 0.65 to 1.1 for eight in ten. About a quarter of those were measured as diffusivities, which we multiplied by our own heat capacities. For 19 oxide and nitride films the median was 0.8 too, but that range was 0.5 to 1.6, and it predicted the changes between one laboratory's films no better than assuming none. In–Zn and In–Ga–Zn oxides read 0.45 to 0.75, and no oxide of Hf or Zr could be checked. Other temperatures are nearly unchecked, and the cold values can be much lower still, as Si₃N₄'s was at 100 K.", "at_300_k_w_per_m_k": 1.07, "along_x_y_and_z_at_300_k_w_per_m_k": [1.01, 1.1, 1.1], "by_temperature_w_per_m_k": {"100 K": 0.458, "150 K": 0.686, "200 K": 0.854, "250 K": 0.978, "300 K": 1.07, "400 K": 1.2, "500 K": 1.28, "600 K": 1.33}}, "dielectric_response": {"method": "Perturbation theory in r²SCAN+rVV10 by our DFT code, on a shifted 2×2×2 mesh, with the ions' part from the harmonic modes at Γ. One soft mode can dominate that part in a cell.", "known_error": "These weren't themselves checked against measurements. In 356 oxide cells both constants were a median 2% above those of a method in VASP, whose static constant erred by about 25% against measured oxides. That one was 1.6 to 1.8 times too high for five of nine films with much La or Zr, and only 0.4 to 0.6 of the four highest measured constants, those of Nb₂O₅, SrTa₂O₆, LaLuO₃ and a bismuth borate.", "electronic_dielectric_constant": 2.84, "static_dielectric_constant": 5.5, "mean_born_charges_e": {"Al": 2.65, "N": -2.11, "O": -1.83, "Si": 3.19}}, "run_times": ["r²SCAN+rVV10 relaxation, perturbation theory with a field and Allen–Feldman sums in our DFT code (102 atoms): 399 s on 16 vCPUs (AMD EPYC)."]}